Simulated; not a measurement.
{"formula": "C10H13ClN3O3P", "space_group": "P-1", "property": "refractive index and optical absorption", "method": {"name": "r²SCAN+rVV10 by independent particles, moved to HSE06's gap, without excitons, local fields, phonons or spin–orbit coupling", "program": "dft", "known_error": "In our tests on three crystals of molecules or rare-gas atoms the refractive index was 6 to 9% too high, partly because their relaxed cells are denser than the measured ones."}, "notes": ["Local fields, which are strong in a molecule or a molecular ion, would lower the index most along its bonds, and can halve the birefringence, though they hardly changed a carbonate's.", "The onsets rest on HSE06's gap, which is too narrow in such crystals, and leave out excitons, which lower a real edge and so take back much of that error, or reverse it. In our two tests, that gap lay 0.3 and 0.4 eV above the measured edge of absorption.", "Coordinates of k are in the reciprocal axes of the conventional cell.", "The remaining notes are on the crystal's structure and ground state.", "In a crystal of molecules, the gap in r²SCAN+rVV10 was typically 35 to 45% narrower than by G₀W₀ in our tests."], "values": {"refractive_index_at_long_wavelengths": 1.72, "electronic_permittivity": 2.95, "refractive_index_at_589_nm": 1.76, "refractive_index_at_589_nm_by_polarisation": {"at 31° from a": 1.54, "at 44° from b": 1.79, "at 43° from c": 1.93}, "birefringence_at_long_wavelengths": 0.326, "birefringence_at_589_nm": 0.388, "abbe_number": 21, "onset_of_direct_absorption_at_1_per_μm_eV": 4.16, "onset_above_band_gap_eV": 0.02, "onset_of_direct_absorption_at_10_per_μm_eV": 4.26, "direct_absorption_at_589_nm_per_μm": 0, "efficiency_of_an_ideal_solar_cell_0.5_μm_thick_by_direct_absorption_percent": 0.0}, "structure": {"cell": {"a": 7.73, "b": 8.013, "c": 10.128, "alpha": 93.02, "beta": 98.45, "gamma": 95.45}, "sites": [["C", "2i", 0.0618, 0.2597, 0.5046], ["C", "2i", 0.1086, 0.8656, 0.1081], ["C", "2i", 0.152, 0.1751, 0.4015], ["C", "2i", 0.1667, 0.6499, 0.9706], ["C", "2i", 0.2403, 0.6595, 0.2054], ["C", "2i", 0.2425, 0.5705, 0.0803], ["C", "2i", 0.3235, 0.422, 0.1077], ["C", "2i", 0.367, 0.4266, 0.2448], ["C", "2i", 0.386, 0.1046, 0.8389], ["C", "2i", 0.4205, 0.0059, 0.7167], ["H", "2i", 0.0542, 0.9854, 0.1145], ["H", "2i", 0.0807, 0.7601, 0.524], ["H", "2i", 0.1011, 0.3949, 0.5134], ["H", "2i", 0.0957, 0.2109, 0.6026], ["H", "2i", 0.1144, 0.22, 0.3022], ["H", "2i", 0.1268, 0.0384, 0.3944], ["H", "2i", 0.2983, 0.959, 0.6513], ["H", "2i", 0.2921, 0.0325, 0.89], ["H", "2i", 0.3345, 0.6046, 0.4052], ["H", "2i", 0.3322, 0.2206, 0.8088], ["H", "2i", 0.3467, 0.3238, 0.0378], ["H", "2i", 0.5054, 0.0793, 0.6593], ["H", "2i", 0.5077, 0.1376, 0.9086], ["P", "2i", 0.4721, 0.2813, 0.3471], ["O", "2i", 0.3415, 0.2146, 0.4425], ["O", "2i", 0.361, 0.6503, 0.5683], ["O", "2i", 0.4896, 0.1383, 0.2389], ["N", "2i", 0.1008, 0.7944, 0.9832], ["N", "2i", 0.1753, 0.8058, 0.222], ["N", "2i", 0.3165, 0.5703, 0.3033], ["Cl", "2i", 0.1589, 0.5599, 0.8104]], "relaxed_in": "r²SCAN+rVV10", "starting_structure": "a measured one from the Crystallography Open Database"}, "ground_state": {"method": "r²SCAN+rVV10", "program": "dft", "energy_above_hull_meV_per_atom": 268, "magnetic_order": "none"}, "notes_on_the_results": {"notes": ["Every transition is moved up by 0.76 eV, which makes the least direct gap 4.16 eV, as in HSE06. That is also its band gap, to within 0.02 eV.", "The transition across r²SCAN+rVV10's least direct gap, at the zone-boundary point k = (0.5, −0.5, 0), is forbidden or nearly so: its Kane energy 2|p|²/m is under 0.01 eV. The first transition at that point whose mean Kane energy is 1 eV or more lies 0.21 eV higher.", "Some polarisation reaches 1 per μm at 4.16 eV, and each has done so by 4.88 eV. But they don't all reach it at once until 5.48 eV.", "Up to 11 eV, the mean ε₂, smoothed by 0.1 eV, has 5 peaks, of which the lowest in energy and the most prominent are 4.3 at 4.4 eV, 3.2 at 5.4 eV, 2.7 at 6.5 eV and 1.0 at 8.0 eV.", "The remaining notes are on the crystal's structure and ground state.", "Its volume ends 7% smaller than in the measured structure from which it began. The calculation leaves out thermal and zero-point expansion."]}, "run_times": {"this_property": ["HSE06 single point with band energies (62 atoms, 12 k-points, bands at 7 k-points): 30 s on 32 vCPUs (Intel Xeon).", "r²SCAN+rVV10 single point with independent-particle optics (62 atoms, 30 k-points, 248 bands, k·p interpolation between the k-points): 79 s on 16 vCPUs (Intel Xeon).", "r²SCAN+rVV10 single point with independent-particle optics (62 atoms, 30 k-points, 1 k-point for the optics, 87 empty bands): 55 s on 16 vCPUs (Intel Xeon).", "Together these used 52 vCPU-minutes."]}}